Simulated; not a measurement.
{"formula": "Cs2Rb2TeSe", "space_group": "P4mm", "property": "orbital make-up of the electronic states", "method": {"name": "r²SCAN+rVV10, with Löwdin's projections of the states", "program": "our DFT code", "known_error": "In our tests on 61 crystals, our DFT code and VASP agreed within 0.05 eV on a centre and 1 point on a share nine times in ten, but another choice of orbitals often changes a share by 10 to 60% of itself, and typically moves a centre by 0.1 eV, or by 0.3 for an early metal's d and 0.7 for a metal's p."}, "notes": ["Our DFT code projects the states on free atoms' orbitals, made orthogonal by Löwdin's method, and our own script averages over energy, so counts and shares are approximate.", "A shell's centre is the mean energy of the middle 80% of its filled states, over all its element's atoms, and its marks are the means around their 10% and 90% points. Its count includes its share of the bonds, so a formally empty shell has one too.", "Energies are from the valence-band top, and states are counted down to −17 eV. A shell may have gaps between its marks, so its centre is a mean and needn't be a level. Weight in a distant band can pull a mark far out, and the centre too.", "The shares of the highest filled and the lowest empty state are means over any states that are degenerate with them. Those within 0.3 eV can differ, since a flatter band nearby can outweigh that state.", "The empty d shell of Cs isn't projected on, so the other atoms' shares take in part of that weight.", "These states are calculated without spin–orbit coupling, which would split Cs 5p, Rb 4p, Se 4p and Te 5p.", "The remaining notes are on the crystal's structure and ground state.", "The gap in r²SCAN+rVV10 is typically 20 to 30% too narrow, by our tests.", "With spin–orbit coupling a gap in r²SCAN+rVV10 is usually too narrow, so it needn't be nearer the real one than the gap without."], "caution": "Some of these results are doubtful; see the notes after them.", "structure": {"cell": {"a": 5.93, "c": 8.464}, "sites": [["Cs", "2c", 0.5, 0, 0], ["Rb", "2c", 0.5, 0, 0.4738], ["Te", "1a", 0, 0, 0.7222], ["Se", "1b", 0.5, 0.5, 0.2498]], "relaxed_in": "r²SCAN+rVV10", "starting_structure": "a calculated one from the Open Quantum Materials Database"}, "values": {"filled_shells": {"Cs 5p": {"electrons_per_atom": 6.0, "centre_eV": -8.49, "lower_mark_eV": -9.0, "upper_mark_eV": -8.2}, "Rb 4p": {"electrons_per_atom": 6.0, "centre_eV": -10.9, "lower_mark_eV": -11.1, "upper_mark_eV": -10.6}, "Te 5s": {"electrons_per_atom": 1.8, "centre_eV": -8.75, "lower_mark_eV": -9.5, "upper_mark_eV": -8.1}, "Te 5p": {"electrons_per_atom": 5.4, "centre_eV": -0.31, "lower_mark_eV": -0.6, "upper_mark_eV": -0.1}, "Se 4p": {"electrons_per_atom": 5.4, "centre_eV": -0.29, "lower_mark_eV": -0.6, "upper_mark_eV": -0.1}}, "shares_within_0.3_eV_of_the_valence_band_top_percent": {"Se 4p": 48, "Te 5p": 45, "the rest": 7}, "shares_within_0.3_eV_of_the_conduction_band_bottom_percent": {"Te 5s": 8, "Te 5p": 2, "Se 4p": 1, "the rest": 89}, "shares_of_the_highest_filled_state_percent": {"Se 4p": 96, "the rest": 4}, "shares_of_the_lowest_empty_state_percent": {"Te 5s": 9, "the rest": 91}}, "ground_state": {"method": "r²SCAN+rVV10", "program": "our DFT code", "energy_above_hull_meV_per_atom": 42, "magnetic_order": "none"}, "notes_on_the_results": {"notes": ["The highest energy at which Cs 5p holds most of the states is −8.08 eV, and the next band begins 7.25 eV above that. The highest energy at which Rb 4p holds most of the states is −10.63 eV, and the next band begins 0.25 eV above that.", "The rest of the states lies in shells that aren't named, such as most elements' outer s, or in no orbital, as between the atoms. At the conduction-band bottom it is so large that the named shells are a poor description. Most metals' empty p shells aren't projected on, so their neighbours' counts and shares take in part of that weight."]}, "run_times": {"this_property": ["Our DFT code, r²SCAN+rVV10 single point with density of states (6 atoms, 75 k-points, 700-point k-mesh for the density of states): 16 s on 16 vCPUs (Intel Xeon)."]}}